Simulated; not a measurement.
{"formula": "Bi2GeO5", "space_group": "Cmc2_1", "property": "core-level shift in X-ray photoemission", "of": {"line": "Bi 4f", "reference": "bismuth, in space group 166"}, "method": {"name": "r²SCAN without spin–orbit coupling, with a core electron taken out of one atom in a supercell of 96 atoms, and the valence electrons relaxed (ΔSCF). Our own script subtracts the reference crystal's result", "program": "VASP 6.6.1, with our DFT code and pydefect 0.10.1 for a charged supercell's images", "known_error": "In our tests on 16 lines of oxides with a gap, 11 shifts were 0.4 to 1.5 eV above the measured ones, by 1.1 on average, and the others, which were Ti's and those of the narrow-gap Bi₂O₂Se, were up to 0.8 below them."}, "notes": ["The hole leaves the supercell charged. The screening part includes a correction of +0.38 eV for its periodic images, with the electrons' permittivity of 4.6 to 5.0 that our DFT code gives in r²SCAN.", "Counted from the valence band's top, as the known error's measurements of such crystals are too, a shift tells as much of that top as of the atom's charge. Counted from the Fermi level, as most spectra are, the line would lie higher by up to that top's real distance from the conduction band. The top is r²SCAN's, whose error differs between kinds of state, so a small shift between two crystals with unlike tops may be the functional's.", "A positive shift is a higher binding energy than the reference's. The initial-state part is from the level's depth in the ground state, and the screening part is positive where the hole is screened less well than in the reference. Satellites, vibrations and surfaces are left out.", "The level's depth is from the crystal's own cell, and the screening part from two runs of the supercell with the same settings, with the hole and without. There the hole's atom is a species of its own, and the others may have softer PAW files.", "The reference was calculated at its measured structure.", "The remaining notes are on the crystal's structure and ground state.", "With spin–orbit coupling a gap in r²SCAN is usually too narrow, so it needn't be nearer the real one than the gap without."], "caution": "Some of these results are doubtful; see the notes after them.", "structure": {"cell": {"a": 15.722, "b": 5.519, "c": 5.401}, "sites": [["Bi", "8b", 0.1684, 0.2193, 0], ["Ge", "4a", 0, 0.3138, 0.4578], ["O", "4a", 0, 0.4163, 0.7719], ["O", "8b", 0.0959, 0.1682, 0.4065], ["O", "8b", 0.2481, 0.0146, 0.7236]], "relaxed_in": "r²SCAN", "starting_structure": "a calculated one from the Materials Project"}, "values": {"binding_energy_from_the_valence_band_top_eV": 157.09, "binding_energy_shift_eV": 0.09, "initial_state_part_eV": -1.26, "screening_part_eV": 1.35, "counted_from": "the valence band's top", "reference_counted_from": "the Fermi level"}, "ground_state": {"method": "r²SCAN", "program": "our DFT code", "energy_above_hull_meV_per_atom": 9, "magnetic_order": "none"}, "notes_on_the_results": {"notes": ["In the supercell of the reference, bismuth, the hole raises the Fermi level by 0.3 eV, so these energies may all be too low by up to that much.", "The remaining notes are on the crystal's structure and ground state.", "Learned potentials relaxed some other structures of this formula and put them higher, and DFT didn't calculate them, so one may still be lower.", "Without spin–orbit coupling, a wide gap in r²SCAN of an oxide of Bi is typically within about 10% of the measured edge of absorption."]}, "run_times": {"this_property": ["Our DFT code, r²SCAN DFPT permittivity and Born charges with their ground state (16 atoms, 120 k-points, further k-points of its own for the field's response): 16 s on 16 vCPUs (AMD EPYC).", "pydefect, image-charge correction: 1 s on 4 vCPUs (AMD EPYC).", "Its runs, timed or not, include those on its reference."]}}